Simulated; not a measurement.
{"formula": "C14H17ClN2OS2", "space_group": "P-1", "property": "Bader charges", "method": {"name": "r²SCAN+rVV10, with Bader's analysis of the density", "program": "our DFT code", "known_error": "In our tests on over 100 crystals, our DFT code's and VASP's mean charges of an element differed by 0.01 e in the median, and by about 0.3 e at most, in perchlorates, where our DFT code's match a calculation with all the electrons."}, "notes": ["Sites are numbered by element in the order of the structure's list, and are given only where an element's atoms differ by 0.05 e or more.", "A Bader charge is not an oxidation state: in a salt it's usually smaller, and in an alloy it also counts how the atoms share the space.", "Our own script averages the atoms' charges, and gives any maximum of the density on a bond between two like atoms of a non-metal or metalloid to those atoms.", "The remaining notes are on the crystal's structure and ground state.", "In a crystal of molecules, the gap in r²SCAN+rVV10 was typically 35 to 45% narrower than by G₀W₀ in our tests."], "structure": {"cell": {"a": 7.085, "b": 10.708, "c": 10.561, "alpha": 82.78, "beta": 71.8, "gamma": 71.61}, "sites": [["C", "2i", 0.0309, 0.1781, 0.4534], ["C", "2i", 0.0253, 0.6727, 0.5427], ["C", "2i", 0.1011, 0.6453, 0.0433], ["C", "2i", 0.0934, 0.5391, 0.1344], ["C", "2i", 0.125, 0.9136, 0.6769], ["C", "2i", 0.1545, 0.1731, 0.8118], ["C", "2i", 0.2415, 0.6239, 0.9157], ["C", "2i", 0.2271, 0.6199, 0.4332], ["C", "2i", 0.2227, 0.4137, 0.0968], ["C", "2i", 0.2809, 0.0301, 0.8285], ["C", "2i", 0.3343, 0.8144, 0.4583], ["C", "2i", 0.3709, 0.4993, 0.8785], ["C", "2i", 0.3594, 0.3945, 0.9694], ["C", "2i", 0.3995, 0.6649, 0.4532], ["H", "2i", -0.0142, 0.5553, 0.2333], ["H", "2i", 0.0251, 0.1639, 1.0117], ["H", "2i", 0.0425, 0.6292, 0.6396], ["H", "2i", 0.0528, 0.1354, 0.5491], ["H", "2i", 0.1028, 0.3517, 0.4749], ["H", "2i", 0.1711, 0.1369, 0.374], ["H", "2i", 0.2039, 0.9807, 0.9168], ["H", "2i", 0.2021, 0.6575, 0.3365], ["H", "2i", 0.2514, 0.7066, 0.8458], ["H", "2i", 0.2166, 0.3303, 0.1661], ["H", "2i", 0.2701, 0.5125, 0.4325], ["H", "2i", 0.3023, 0.8588, 0.365], ["H", "2i", 0.4296, 0.0306, 0.8396], ["H", "2i", 0.4312, 0.6229, 0.5472], ["H", "2i", 0.4557, 0.8492, 0.4711], ["H", "2i", 0.4823, 0.484, 0.7807], ["H", "2i", 0.455, 0.3661, 0.6266], ["O", "2i", 0.176, 0.2325, 0.7039], ["N", "2i", 0.0266, 0.2257, 0.9298], ["N", "2i", 0.1403, 0.8594, 0.5659], ["S", "2i", 0.0963, 0.0392, 0.1981], ["S", "2i", 0.3609, 0.934, 0.6838], ["Cl", "2i", 0.4759, 0.7621, 0.0772]], "relaxed_in": "r²SCAN+rVV10", "starting_structure": "a measured one from the Crystallography Open Database"}, "values": {"mean_charges_e": {"C": 0.2, "H": 0.07, "O": -1.24, "N": -1.3, "S": 0.05, "Cl": -0.27}, "charges_of_unlike_sites_e": {"C1": 0.32, "C2": 0.03, "C3": 0.4, "C4": 0.0, "C5": 0.16, "C6": 1.57, "C7": -0.01, "C8": 0.01, "C9": 0.01, "C10": -0.14, "C11": 0.31, "C12": 0.02, "C13": 0.04, "C14": 0.02, "H1": 0.1, "H2": 0.45, "H3": 0.0, "H4": 0.06, "H5": 0.03, "H6": 0.07, "H7": 0.09, "H8": 0.03, "H9": 0.06, "H10": 0.07, "H11": -0.01, "H12": 0.06, "H13": 0.1, "H14": -0.01, "H15": 0.07, "H16": 0.07, "H17": 0.03, "N1": -1.34, "N2": -1.26, "S1": -0.04, "S2": 0.14}, "mean_basin_volumes_Å3": {"C": 8.9, "H": 6.2, "O": 17.6, "N": 11.9, "S": 27.6, "Cl": 29.3}}, "ground_state": {"method": "r²SCAN+rVV10", "program": "our DFT code", "energy_above_hull_meV_per_atom": 186, "magnetic_order": "none"}, "notes_on_the_results": {"notes": ["The remaining notes are on the crystal's structure and ground state.", "Its volume ends 6% smaller than in the measured structure from which it began. The calculation leaves out thermal and zero-point expansion."]}, "run_times": {"this_property": ["Our DFT code, r²SCAN+rVV10 single point with Bader charges (74 atoms, 72 k-points): 26 s on 16 vCPUs (AMD EPYC)."]}}